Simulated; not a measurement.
{"fragment": "CH2C", "formula": "C2H2", "face": "θ-CuAl₂(101)", "about": "Part of a network of reactions for the thermal atomic layer deposition of CuAl2 on itself. The slab was cut from the crystal at rev-vdW-DF2's lattice (a = 6.044, c = 4.870 Å), and is 6.3 Å thick, with its lowest 42% of atoms held and Al and Cu outermost. In rev-vdW-DF2 its surface energy is 20% above that of the lowest face that was tried, (001), at chemical potentials midway between those of the film's equilibria with its two neighbouring solids. In rev-vdW-DF2's tests of this slab with Cl, CO and an adatom, a finer k-mesh than the energies' moved an energy of adsorption by up to 0.03 eV (2.5%), a wider cell (where the site was the same) by 0.01 eV (1.1%), and more held layers by 0.11 eV (10.4%), where the percentages are of those energies' mean size. By rev-vdW-DF2's static energies this ending would take up more Al even at the film's Al-poor limit, so a lone fragment here binds to a face that would probably be partly covered. The film is taken to be this form of the crystal, though it may grow in another, or be amorphous.", "method": "Plane-wave PAW DFT. rev-vdW-DF2 made the structures and vibrations, from starts that learned potentials proposed, and r²SCAN+rVV10, optB88-vdW and RPBE are single points on those structures. optB88-vdW is close kin to rev-vdW-DF2, so their agreement shows little, and RPBE has no dispersion, so it binds large fragments too weakly. A star marks what is adsorbed. Each fragment is alone in its cell on a clean face, where a film that grows is crowded and rough. Energies are electronic, with no zero-point energy unless they say so. The slab is Al48Cu24, with its lowest 30 atoms held, in a cell of 1.41 nm² by 22.5 Å, with a dipole correction. Its k-mesh is 2×2 shifted for structures and 3×3 shifted for energies, which are extrapolated from a Gaussian smearing of 0.2 eV. Each energy had a search for lower electronic states. rev-vdW-DF2's also tested for a magnet, and the other methods have spin only where it found one. Free molecules and solids were relaxed in rev-vdW-DF2 too, in cells and meshes of their own, and each method has one cutoff for them and the slab. Atoms count as bonded within 1.22 times the sum of their covalent radii plus 0.1 Å, and hollows of different stacking aren't told apart. Wavenumbers are with the slab held still, so by the reduced mass the stretch of a bond to one of its atoms is too low, by up to about half where that atom is much the lighter.", "search": "The learned potential PET-MAD relaxed 40 starts, which were made by docking it at random sites. It then tried 16 changes to the lowest. Another learned potential relaxed 96 more starts. DFT relaxed 5 of the proposed structures.", "known_errors": ["Against 9 binding energies of H, O and small molecules on Ru, Rh and Ir, derived from measurements, the mean absolute error was 0.33 eV (29% of the mean size) in rev-vdW-DF2, 0.49 (43%) in r²SCAN+rVV10, 0.33 (29%) in optB88-vdW and 0.29 (25%) in RPBE. In rev-vdW-DF2, all of them were too strong. RPBE's error is mostly that of NH₃ and two alkanes, which it binds too weakly or not at all. In rev-vdW-DF2, 7 differences between them of over 0.2 eV (0.61 on average) were 25% off, and 100% had the right sign. So rev-vdW-DF2 missed our pass mark (0.2 eV and 25%, with differences under 50% off and 85% right in sign). Trends between faces are barely tested. No measured case had a halogen, a precursor or a large ligand, or was on Mo or a compound.", "A random 75 early fragments were searched again, about three times as hard and from another seed. In rev-vdW-DF2 that found a state over 0.1 eV lower (3% of a mean formation energy) in 6 of them, by at most 0.8 eV. The larger ones among them had had about 50 to 65 starts on PET-MAD, where later ones have 112."], "formation_energy_eV": {"reaction": "2 CH4(g) → CH2C* + 3 H2(g)", "rev-vdW-DF2": 2.82, "r²SCAN+rVV10": 3.11, "optB88-vdW": 2.73, "RPBE": 3.38, "range": "0.65 eV, 22% of their mean size (0.38 eV without RPBE)", "signs": "agree"}, "in_rev-vdW-DF2": {"bonded": "C to 2 Al and 1 Cu; C to 1 Cu", "bonds_to_the_slab_Å": {"C1–Al(s)": [1.99, 2.02], "C1–Cu(s)": [2.11], "C2–Cu(s)": [2.23]}, "own_bonds_Å": {"C1–C2": 1.38, "C2–H3": 1.1, "C2–H4": 1.1}, "bader_charge_e": -1.44, "bader_charges_e": {"C1": -1.37, "C2": -0.12, "H3": 0.03, "H4": 0.02}, "work_function_eV": {"clean": 4.6, "with_it": 4.5}, "d_band_centre_of_the_bonded_atoms_when_clean_eV": -3.3, "largest_move_of_a_slab_atom_Å": 0.76, "wavenumbers_cm-1": "156 196 334 423 476 640 904 1034 1319 1471 2961 3028", "poses_and_their_eV_above_it_on_the_structures_mesh": [["C to 2 Al and 1 Cu; C to 1 Cu", 0.0], ["C to 4 Al; C to 1 Al", 0.01], ["C to 2 Al and 1 Cu; C to 1 Cu", 0.02], ["C to 3 Al; C to 1 Al", 0.02]], "structure_Å": "C1 0.00 0.00 0.95; C2 -0.33 -0.97 1.87; H3 -1.32 -1.03 2.34; H4 0.43 -1.62 2.34; Al(s) 1.57 0.15 -0.30; Cu(s) -0.39 -1.70 -0.24; Al(s) -1.30 1.14 -0.03"}, "notes_on_the_results": {"doubts": ["It moves an atom of the slab by 0.76 Å, so it doesn't simply lie on the face as that was cut."]}, "run_times": ["a search for a fragment's poses with the learned potential PET-MAD (76 atoms): 174 s on 16 vCPUs (Intel Xeon).", "relaxations with a learned potential, and not DFT (76 atoms): 19 s on one shared H100.", "rev-vdW-DF2 relaxation of a slab, 6 runs (72 to 76 atoms): 53 to 417 s each on 16 vCPUs (AMD EPYC, Intel Xeon).", "rev-vdW-DF2 single point on a slab, with a search for lower electronic states, 4 runs (72 to 76 atoms): 18 to 343 s each on 16 vCPUs (AMD EPYC, Intel Xeon).", "r²SCAN+rVV10 single point on a slab, with a search for lower electronic states, 2 runs (72 to 76 atoms): 152 to 611 s each on 16 vCPUs (Intel Xeon).", "optB88-vdW single point on a slab, with a search for lower electronic states, 2 runs (72 to 76 atoms): 28 to 81 s each on 16 vCPUs (AMD EPYC, Intel Xeon).", "RPBE single point on a slab, with a search for lower electronic states, 2 runs (72 to 76 atoms): 21 to 67 s each on 16 vCPUs (AMD EPYC, Intel Xeon).", "rev-vdW-DF2 force constants of an adsorbate by finite differences in the DFT code (76 atoms): 304 s on 16 vCPUs (AMD EPYC)."]}